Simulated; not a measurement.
{"formula": "Ca4Hf4O11", "space_group": "Pm", "property": "Seebeck coefficient against doping and temperature", "of": {"carriers": "holes"}, "method": {"name": "Boltzmann equation at a constant relaxation time, on r²SCAN's bands with spin–orbit coupling", "program": "The DFT code and BoltzTraP2 26.3.1", "known_error": "In our tests on 18 doped crystals with gaps under 1 eV in r²SCAN, it missed 76 measured coefficients by 24 μV/K in the median, and nine in ten by under 100."}, "notes": ["BoltzTraP2 interpolated the bands from 200 k-points that symmetry leaves distinct, and misses further points near the edges by about 1 meV.", "Each mass is that of one parabolic band with as many holes and the same conductivity or Seebeck coefficient. Those are of the holes alone, and count the undoped crystal's own among them.", "The values without an axis are for grains of all orientations side by side. In so low a symmetry the axes are the conductivity's principal ones, which are found anew at each doping and temperature.", "While one sign of carrier conducts, the coefficient depends on how the relaxation time changes with energy, and not on its length. The second set of values has scattering in proportion to the density of states, which in doped crystals missed measurements by more, nearly always falling short, and sometimes had the wrong sign.", "The highest power factor is sought among the dopings of 10¹⁷ to 10²¹ per cm³ that give the coefficient the carriers' own sign, and leave the Fermi level within 0.5 eV of the gap.", "Doping only moves the Fermi level in the static crystal's bands, which is crude at 10²¹ per cm³. Phonon drag and polarons are left out, and whether the crystal can be so doped or so heated isn't calculated."], "caution": "Some of these results are doubtful; see the notes after them.", "values": {"net_doping_per_cm3": [1e+18, 1e+19, 1e+20, 1e+21], "seebeck_coefficient_microvolt_per_K": {"300 K": [443, 250, 95, 37], "600 K": [545, 349, 171, 69], "900 K": [492, 415, 230, 94]}, "seebeck_coefficient_with_scattering_by_density_of_states_microvolt_per_K": {"300 K": [384, 194, 49, -13], "600 K": [475, 279, 102, -3], "900 K": [471, 334, 148, 16]}, "seebeck_coefficient_by_axis_microvolt_per_K": {"best conducting": {"300 K": [448, 255, 101, 47], "600 K": [557, 361, 184, 86], "900 K": [578, 434, 249, 111]}, "second": {"300 K": [436, 244, 87, 14], "600 K": [530, 334, 153, 30], "900 K": [337, 385, 200, 50]}, "third": {"300 K": [440, 248, 92, 18], "600 K": [537, 341, 160, 39], "900 K": [491, 397, 210, 62]}}, "conductivity_over_relaxation_time_1e18_per_ohm_m_s": {"300 K": [0.042, 0.41, 3.6, 22], "600 K": [0.036, 0.35, 3.2, 21], "900 K": [0.037, 0.3, 2.8, 19]}, "conductivity_over_relaxation_time_by_axis_1e18_per_ohm_m_s": {"best conducting": {"300 K": [0.064, 0.63, 5.9, 44], "600 K": [0.058, 0.58, 5.5, 43], "900 K": [0.06, 0.52, 5.0, 40]}, "second": {"300 K": [0.041, 0.4, 3.3, 13], "600 K": [0.032, 0.32, 2.8, 12], "900 K": [0.033, 0.24, 2.2, 10]}, "third": {"300 K": [0.021, 0.21, 1.8, 8.2], "600 K": [0.017, 0.17, 1.5, 7.4], "900 K": [0.016, 0.14, 1.2, 6.6]}}, "undoped_seebeck_coefficient_microvolt_per_K": {"600 K": 104, "900 K": 92}, "undoped_seebeck_coefficient_with_scattering_by_density_of_states_microvolt_per_K": {"600 K": 386, "900 K": 280}, "undoped_seebeck_coefficient_by_axis_microvolt_per_K": {"best conducting": {"600 K": -302, "900 K": -237}, "second": {"600 K": 517, "900 K": 410}, "third": {"600 K": 304, "900 K": 157}}, "undoped_conductivity_over_relaxation_time_1e18_per_ohm_m_s": {"600 K": 0.00055, "900 K": 0.02}, "undoped_conductivity_over_relaxation_time_by_axis_1e18_per_ohm_m_s": {"best conducting": {"600 K": 0.00078, "900 K": 0.026}, "second": {"600 K": 0.00065, "900 K": 0.025}, "third": {"600 K": 0.00023, "900 K": 0.0083}}, "undoped_carriers_of_each_sign_per_cm3": {"600 K": 8700000000000000.0, "900 K": 3.9e+17}, "fermi_level_below_the_valence_band_top_eV": {"300 K": [-0.07, 0.0, 0.1, 0.34], "600 K": [-0.2, -0.08, 0.07, 0.32], "900 K": [-0.35, -0.18, 0.02, 0.3]}, "conductivity_mass_in_electron_masses": {"300 K": [0.67, 0.68, 0.77, 1.3], "600 K": [0.79, 0.79, 0.87, 1.4], "900 K": [0.94, 0.95, 1.0, 1.5]}, "seebeck_mass_in_electron_masses": {"300 K": [0.68, 0.68, 0.73, 1.2], "600 K": [0.75, 0.75, 0.8, 1.2], "900 K": [0.85, 0.85, 0.89, 1.1]}, "highest_power_factor_over_relaxation_time_1e10_W_per_m_K2_s": {"300 K": 3.5, "600 K": 10, "900 K": 19}, "doping_at_that_power_factor_per_cm3": {"300 K": 5e+19, "600 K": 3e+20, "900 K": 4e+20}, "seebeck_coefficient_at_that_power_factor_microvolt_per_K": {"300 K": 136, "600 K": 113, "900 K": 134}, "gap_of_these_bands_eV": 0.93}, "structure": {"cell": {"a": 5.575, "b": 7.962, "c": 5.728, "beta": 89.97}, "sites": [["Ca", "1a", 0, 0, 0], ["Ca", "1a", 0.4799, 0, 0.4953], ["Ca", "1b", 0.4967, 0.5, 0.5778], ["Ca", "1b", 0.9656, 0.5, 0.0968], ["Hf", "2c", 0.4896, 0.2503, 0.0442], ["Hf", "2c", 0.989, 0.2503, 0.547], ["O", "1a", 0.5932, 0, 0.0866], ["O", "1a", 0.8892, 0, 0.5868], ["O", "1b", 0.0859, 0.5, 0.5077], ["O", "2c", 0.1902, 0.1968, 0.2475], ["O", "2c", 0.293, 0.1988, 0.7482], ["O", "2c", 0.69, 0.2998, 0.344], ["O", "2c", 0.789, 0.3025, 0.8454]], "relaxed_in": "r²SCAN", "starting_structure": "a calculated one from the Open Quantum Materials Database"}, "ground_state": {"method": "r²SCAN", "program": "dft", "energy_above_hull_meV_per_atom": 68, "magnetic_order": "none"}, "notes_on_the_results": {"notes": ["The undoped crystal's own electrons and holes change the coefficient by 10 μV/K or more up to 10¹⁸ per cm³ at 900 K, and the second set's often at heavier doping and lower temperature too. Those values hang on the gap, and on giving electrons and holes the same relaxation time. r²SCAN usually makes a gap too narrow. HSE06 gives these bands a gap of 1.52 eV.", "The bands have a gap of 0.93 eV, against a gap of 0.93 eV without spin–orbit coupling.", "Within 0.3 eV of their top, the valence bands have maxima at the zone-boundary point k = (0.5, 0.5, 0.5) (one valley). Here k is in the reciprocal axes of the conventional cell. Valleys with a barrier of under 15 meV between them count as one.", "The undoped values hang on the gap, and the coefficient above all on the assumption that electrons and holes have the same relaxation time. At 600 K they hold only for a perfect crystal, since a real one's defects can outnumber so few carriers. At 300 K the gap is too wide for the sums to give them.", "The remaining notes are on the crystal's structure and ground state.", "At its size, the gap in r²SCAN is typically 20 to 40% too narrow, by our tests, and can be under half the real one."]}, "run_times": {"this_property": ["r²SCAN+SOC single point with band energies, 3 runs (19 atoms, 72 k-points): from 74 s (bands at 52 k-points) to 2.3 min (bands at 120 k-points) on 16 vCPUs (AMD EPYC), summing to 4.8 min.", "BoltzTraP2, band interpolation and Boltzmann transport (19 atoms, 14 bands, 200 irreducible k-points): 6 s on 4 vCPUs (AMD EPYC).", "BoltzTraP2, band interpolation and search for valleys (19 atoms, 14 bands, 200 irreducible k-points): 3 s on 4 vCPUs (AMD EPYC).", "Together these used 77 vCPU-minutes."]}}